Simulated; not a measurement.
{"formula": "BaFe2I8", "space_group": "C2/m", "property": "band gap", "method": {"name": "HSE06, without phonons or spin–orbit coupling, but for the values that name the coupling", "program": "dft", "known_error": "In our tests on 44 magnetic insulators of 3d metals, HSE06 missed the measured gap, mostly an edge of absorption, by 0.7 eV on average, and was usually too wide."}, "notes": ["Whether the gap is direct is judged in the zone of the magnetic cell, which is twice as large as the crystal's primitive cell and folds its bands.", "That is with the moments along c, and is only an estimate, since a magnet's band edges may be other states in the two methods.", "The remaining notes are on the crystal's structure and ground state.", "r²SCAN+U+rVV10 can choose the wrong magnetic order, or give one to a crystal that really has none."], "caution": "The crystal's structure or ground state is in some doubt; see the notes after the results.", "structure": {"cell": {"a": 14.527, "b": 8.212, "c": 8.381, "beta": 105.99}, "sites": [["Ba", "2a", 0, 0, 0], ["Fe", "4i", 0.1982, 0, 0.6818], ["I", "4i", 0.1771, 0, 0.3679], ["I", "4i", 0.3783, 0, 0.8098], ["I", "8j", 0.1154, 0.2469, 0.7701]], "relaxed_in": "r²SCAN+U+rVV10 (U = 2.5 eV on Fe)", "starting_structure": "a calculated one from the Alexandria database"}, "values": {"band_gap_eV": 2.15, "gap_type": "indirect", "least_direct_gap_eV": 2.22, "band_gap_with_spin_orbit_eV": 2.02, "sizes_of_the_largest_moments_within_atomic_spheres_μB": {"Fe": 3.88, "I": 0.12}}, "ground_state": {"method": "r²SCAN+U+rVV10", "program": "dft", "energy_above_hull_meV_per_atom": 110, "band_gap_eV": 1.34, "band_gap_with_spin_orbit_eV": 1.21, "magnetic_order": "antiferromagnetic"}, "notes_on_the_results": {"notes": ["The gap with spin–orbit coupling is HSE06's, less the 0.13 eV that the coupling takes from the gap in r²SCAN+U+rVV10 on this structure.", "The remaining notes are on the crystal's structure and ground state.", "The crystal's relaxation moved far from the starting structure.", "The ground state's band edges weren't searched for again with spin–orbit coupling, so its gap with that may be too wide."]}, "run_times": {"this_property": ["HSE06 single point with band energies (22 atoms, 9 k-points, bands at 10 k-points, spin-polarised): 73 s on 32 vCPUs (Intel Xeon)."]}}